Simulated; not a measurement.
{"formula": "Ra2CrNbO6", "space_group": "Fm-3m", "property": "relaxed structure and formation energy", "method": {"name": "r²SCAN+U (U = 1 eV on Cr)", "program": "dft", "known_error": "On oxides and halides with a U in our tests, it missed measured formation enthalpies by 0.03 eV per atom and volumes by 1% on average."}, "notes": ["DFT took every step of the relaxation. No distortion of lower symmetry was looked for, except any that an order of spins or orbitals brings, so the crystal may be unstable against one.", "The values with spin–orbit coupling rest on a further run, with no atom moved and the spins started along c. All the others leave it out.", "The hull is built from a list of measured and predicted phases of these elements, in the same method. Most of those were relaxed by a learned potential and then loosely by DFT, which in a few left the potential's cell as it was.", "The energies of the metals with a U, and of O₂, F₂ and Cl₂, each have a shift that is fitted to measured formation enthalpies.", "The formation energy is relative to bcc Ra, Cr's fitted energy, bcc Nb and O₂'s fitted energy.", "Nearly all the compounds of Ra from which the hull is built are copies of like elements' compounds, so a missing competing phase is likelier than usual.", "Radium has no stable isotope, so this crystal is radioactive.", "Its gap is called direct or indirect in the zone of the magnetic cell, which is twice as large as the crystal's primitive cell and folds its bands.", "In our tests on oxides, the gap in r²SCAN with a U missed measured ones by 0.5 eV on average, and was about as often too wide as too narrow.", "r²SCAN+U can choose the wrong magnetic order, or give one to a crystal that really has none."], "caution": "Some of these results are doubtful; see the notes after them.", "values": {"formation_energy_eV_per_atom": -2.984, "energy_above_hull_meV_per_atom": 26, "band_gap_eV": 2.5, "gap_is_direct": false, "least_direct_gap_eV": 2.64, "density_g_per_cm3": 8.44, "volume_Å3_per_atom": 13.64, "magnetic_order": "antiferromagnetic", "kind_of_order_is_decided_in_this_method": true, "net_moment_μB_per_formula_unit": 0.0, "formation_energy_with_spin_orbit_eV_per_atom": -2.983, "band_gap_with_spin_orbit_eV": 2.5, "dimensions_of_bonding": 3, "is_polar": false, "nearest_neighbours_Å": {"Nb–O": 2.02, "Cr–O": 2.07, "Ra–O": 2.89}, "neighbours": {"Ra": "12 O at 2.89 Å [RaO₁₂ cuboctahedron]", "Cr": "6 O at 2.07 Å [CrO₆ octahedron]", "Nb": "6 O at 2.02 Å [NbO₆ octahedron]", "O": "1 Nb at 2.02 Å, 1 Cr at 2.07 Å (Nb–O–Cr 180°) and 4 Ra at 2.89 Å"}, "shortest_distances_of_other_pairs_Å": {"Ra–Cr": 3.54, "Ra–Nb": 3.54}, "lowest_mixture_of_other_formulas": [{"formula": "Ra3Nb2O8", "space_group": "R-3m", "share_of_atoms": 0.65, "formation_energy_eV_per_atom": -3.188, "structure_is_by_analogy": true}, {"formula": "RaCr2O4", "space_group": "Pmmn", "share_of_atoms": 0.35, "formation_energy_eV_per_atom": -2.54, "structure_is_by_analogy": true}], "energy_above_that_mixture_meV_per_atom": -23}, "structure": {"cell": {"a": 8.171}, "sites": [["Ra", "8c", 0.25, 0.25, 0.25], ["Cr", "4a", 0, 0, 0], ["Nb", "4b", 0.5, 0.5, 0.5], ["O", "24e", 0.2528, 0, 0]], "relaxed_in": "r²SCAN+U (U = 1 eV on Cr)", "before_relaxation": {"source": "a guess, made by putting other elements into a known structure and scaling its cell", "space_group": "Fm-3m", "cell": {"a": 8.199}, "sites": [["Ra", "8c", 0.25, 0.25, 0.25], ["Cr", "4a", 0, 0, 0], ["Nb", "4b", 0.5, 0.5, 0.5], ["O", "24e", 0.2498, 0, 0]]}}, "notes_on_the_results": {"notes": ["Through its 12 O, Ra shares faces with 6 Ra, 4 Cr and 4 Nb, and corners with 12 Ra. Through its 6 O, Cr shares faces with 8 Ra, and corners with 6 Nb. Through its 6 O, Nb shares faces with 8 Ra, and corners with 6 Cr.", "The crystal lies 26 meV per atom above another structure of this formula, one built by analogy with a form of Ba₂CrNbO₆, in space group P6_3/mmc. That structure has a formation energy of −3.009 eV per atom and 14.1 Å³ per atom, and is listed with 40 atoms in its primitive cell. On its own mesh of k-points, that structure's gap is 2.3 eV in r²SCAN+U (a full calculation may find another magnetic order, and a gap that differs by about 1 eV).", "In rougher runs, whose k-points may differ, another magnetic order lies only 1.4 meV per Cr above the one that is given, and has a gap in r²SCAN+U that is about 0.5 eV wider.", "Occupations of the d shells' natural orbitals, out of 1 for each spin, with U = 1 eV on Cr: Cr, majority 0.98 × 3, 0.30 × 2 and minority 0.23 × 2, 0.10 × 2, 0.09."]}, "run_times": {"relaxation_and_ground_state": ["r²SCAN+U single point, 8 runs: from 8 s (10 atoms, 4×4×4 k-mesh, light settings) to 47 s (20 atoms, 32 k-points, spin-polarised, light settings) on 4 vCPUs (Intel Xeon), summing to 3.9 min.", "r²SCAN+U single point (20 atoms, 216 k-points, spin-polarised): 16 s on 16 vCPUs (AMD EPYC).", "r²SCAN+U relaxation (10 atoms, 4×4×4 k-mesh, spin-polarised, 5 steps): 57 s on 4 vCPUs (Intel Xeon).", "r²SCAN+U single point with band energies, 3 runs (20 atoms, 216 k-points, spin-polarised): from 14 s (bands at 12 k-points) to 53 s (bands at 65 k-points) on 16 vCPUs, summing to 83 s.", "r²SCAN+U single point with band energies (20 atoms, 36 k-points, bands at 11 k-points, spin-polarised): 58 s on 4 vCPUs (Intel Xeon).", "r²SCAN+U+SOC single point with band energies (20 atoms, 36 k-points, bands at 11 k-points): 69 s on 16 vCPUs (AMD EPYC).", "Together these used 68 vCPU-minutes."]}}